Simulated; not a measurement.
{"formula": "MnGe3Br8", "space_group": "R-3m", "property": "refractive index and optical absorption", "method": {"name": "r²SCAN+U+rVV10 by independent particles, moved to HSE06's gap, without excitons, local fields, phonons or spin–orbit coupling", "program": "dft", "known_error": "We have no test on magnets, and in our tests on 54 other crystals with direct gaps over 1.2 eV, it missed the refractive index measured below the gap by 3% on average."}, "notes": ["In a magnet one shift for all transitions is crude, and those within an ion's own shell, which colour many such crystals, are missing. Local fields would lower the index and the absorption most for light polarised perpendicular to its layers. In our tests on four layered semiconductors, that index less the one within the layers was 0.2 to 0.6 too high, so a large birefringence may be half the real one, and a small one many times too small or of the wrong sign.", "The onsets share the error of HSE06's gap. We have no test on such magnets, and in our tests on 44 magnetic insulators of 3d metals HSE06 missed the measured gap by 0.7 eV on average.", "The remaining notes are on the crystal's structure and ground state.", "In our tests on five chlorides and bromides, the gap in r²SCAN with a U was up to 1.5 eV too narrow.", "r²SCAN+U+rVV10 can choose the wrong magnetic order, or give one to a crystal that really has none."], "values": {"refractive_index_at_long_wavelengths": 2.31, "electronic_permittivity": 5.35, "refractive_index_at_589_nm": 2.45, "refractive_index_at_589_nm_by_polarisation": {"across c": 2.49, "along c": 2.36}, "birefringence_at_long_wavelengths": 0.1, "birefringence_at_589_nm": 0.122, "abbe_number": 13, "onset_of_direct_absorption_at_1_per_μm_eV": 3.43, "onset_above_band_gap_eV": 0.2, "onset_of_direct_absorption_at_10_per_μm_eV": 3.79, "direct_absorption_at_589_nm_per_μm": 0, "efficiency_of_an_ideal_solar_cell_0.5_μm_thick_by_direct_absorption_percent": 1.5}, "structure": {"cell": {"a": 7.941, "c": 18.941}, "sites": [["Mn", "3a", 0, 0, 0], ["Ge", "9e", 0.5, 0, 0], ["Br", "6c", 0, 0, 0.248], ["Br", "18h", 0.161, 0.839, 0.0825]], "relaxed_in": "r²SCAN+U+rVV10 (U = 1.7 eV on Mn)", "starting_structure": "a calculated one from the Alexandria database"}, "ground_state": {"method": "r²SCAN+U+rVV10", "program": "dft", "energy_above_hull_meV_per_atom": 14, "magnetic_order": "antiferromagnetic"}, "notes_on_the_results": {"notes": ["Every transition is moved up by 0.53 eV, which makes the least direct gap 3.32 eV, as in HSE06. The band gap in HSE06 is 3.22 eV, and without phonons nothing is absorbed between the two.", "The transition across r²SCAN+U+rVV10's least direct gap is weak: its Kane energy 2|p|²/m is 0.88 eV, as a mean over polarisations (0.00 across c and 2.6 along c). The first transition at that point whose mean Kane energy is 1 eV or more lies 0.38 eV higher.", "Some polarisation reaches 1 per μm at 3.33 eV, and at 3.68 eV all of them do, a spread of 0.35 eV. By axis, it is first reached at 3.68 eV across c and 3.33 eV along c.", "Up to 10 eV, the mean ε₂, smoothed by 0.1 eV, has peaks of 9.8 at 4.7 eV, 10 at 6.0 eV and 2.8 at 8.5 eV.", "The remaining notes are on the crystal's structure and ground state.", "The crystal's relaxation began in space group C2/m with 12 atoms in the primitive cell, and ended within 0.03 Å of the higher symmetry of space group R-3m.", "The spins lie 7.8 Å or more apart and hardly couple, so they would be paramagnetic at all but the lowest temperatures."]}, "run_times": {"this_property": ["HSE06 single point with band energies (24 atoms, 12 k-points, bands at 7 k-points, spin-polarised): 78 s on 32 vCPUs (Intel Xeon).", "r²SCAN+U+rVV10 single point with independent-particle optics (24 atoms, 64 k-points, 245 bands, k·p interpolation between the k-points, spin-polarised): 2.4 min on 16 vCPUs (AMD EPYC).", "r²SCAN+U+rVV10 single point with independent-particle optics (24 atoms, 64 k-points, 1 k-point for the optics, 62 empty bands, spin-polarised): 1.7 min on 16 vCPUs (Intel Xeon).", "Together these used 1.8 vCPU-hours."]}}